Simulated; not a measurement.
{"material": "amorphous Si₅₀La₄₀B₁₀ oxide", "nominal_atomic_percent": {"B": 3.64, "La": 14.55, "O": 63.64, "Si": 18.18}, "how_its_cells_were_made": "The learned potential PET-MAD-S 1.6 cooled 6 melts of about 99 atoms (starting temperature 4000 to 4400 K) at 110 to 120 K/ps, with its pressure corrected to DFT's, to 45% of their starting temperature, and then to 300 K in a few ps. VASP, in r²SCAN+rVV10 without spin, then relaxed each glass's atoms and volume at 0 K. Springs kept the hot anions from pairing. So fast a quench leaves more disorder than a real glass has, and the composition may really crystallise or unmix.", "cells": 6, "density": {"method": "The volume that VASP's r²SCAN+rVV10 gave after the learned potential's quench.", "known_error": "It was 4% from the measured density (root mean square) in 45 oxide glasses and dense films.", "g_per_cm3": 4.28}, "thermal_conductivity": {"method": "Calculated by the harmonic theory of Allen and Feldman, in r²SCAN+rVV10 without spin, by our plane-wave PAW DFT code. That relaxed each cell's atoms again at its volume, to 0.003 eV/Å, and found its force constants by perturbation theory, at 500 eV and Γ. They were interpolated to 4×4×4 wavevectors, with the long-ranged forces of the Born charges. A mode's diffusivity sums its couplings to the others by the heat flux, and we gave that sum's delta function a Gaussian's standard deviation of 1.2 to 1.3 meV, which is four spacings of the lower half of the modes. The modes have Bose–Einstein statistics, and the structure is frozen at every temperature. Anharmonicity, the long free paths of sound waves, any electrons' heat and a film's interfaces are left out.", "known_error": "It usually reads low, and it failed its check on films. For about 55 bulk oxide glasses at room temperature, it gave a median 0.8 of the measured value, and 0.65 to 1.1 for eight in ten. About a quarter of those were measured as diffusivities, which we multiplied by our own heat capacities. For 19 oxide and nitride films the median was 0.8 too, but that range was 0.5 to 1.6, and it predicted the changes between one laboratory's films no better than assuming none. In–Zn and In–Ga–Zn oxides read 0.45 to 0.75, and no oxide of Hf or Zr could be checked. Other temperatures are nearly unchecked, and the cold values can be much lower still, as Si₃N₄'s was at 100 K.", "numerical_tests": "In tests on three to fourteen oxide cells each, other k-points, a higher cutoff or HSE06 moved the value at 300 K by under 2%. Twice the atoms moved Al₂O₃'s by 2%, and SiO₂'s by −1 ± 8%. VASP's force constants, with our own sum, agreed within 3% in two cells.", "cautions": ["Some of these results are doubtful; see the notes after them."], "at_300_k_w_per_m_k": 0.611, "its_standard_error_over_the_cells": 0.01, "by_cell_at_300_k_w_per_m_k": {"1": 0.583, "2": 0.626, "3": 0.666, "4": 0.565, "5": 0.612, "6": 0.613}, "thermal_diffusivity_at_300_k_mm2_per_s": 0.305, "by_temperature_w_per_m_k": {"100 K": 0.352, "150 K": 0.456, "200 K": 0.525, "250 K": 0.574, "300 K": 0.611, "400 K": 0.66, "500 K": 0.691, "600 K": 0.711}, "notes_on_the_results": {"cautions": ["In cells 1, 2 and 3, some interpolated modes away from Γ are imaginary, and are left out."]}}, "minimum_thermal_conductivity": {"method": "Cahill and Pohl's formula, for comparison, with the speeds of sound from Voigt's averages of VASP's r²SCAN+rVV10 elastic constants. For those a learned potential proposed how the ions follow a strain.", "known_error": "For about 75 oxides and nitrides, the value at 300 K was a median 1.0 times the measured one, and 0.7 to 1.6 for eight in ten. Such cells' Young's moduli average about a fifth under the measured ones, so the speeds are probably a tenth low.", "longitudinal_and_transverse_speeds_km_per_s": [4.79, 2.55], "at_300_k_w_per_m_k": 0.87, "at_high_temperature_w_per_m_k": 0.95}, "thermodynamics": {"method": "Our harmonic sums over the same r²SCAN+rVV10 modes of our DFT code, at constant volume.", "known_error": "They weren't checked against measurements. They leave out anharmonicity, expansion, the glass transition and the configurational entropy.", "heat_capacity_j_per_g_k": {"100 K": 0.206, "150 K": 0.296, "200 K": 0.366, "250 K": 0.423, "300 K": 0.468, "400 K": 0.534, "500 K": 0.578, "600 K": 0.607}, "vibrational_entropy_at_300_k_j_per_k_and_mole_of_atoms": 18.5, "zero_point_energy_mev_per_atom": 86.6}, "vibrations": {"method": "Our sums over the same harmonic r²SCAN+rVV10 modes and Allen–Feldman diffusivities of our DFT code, with the cells pooled. A participation ratio is 1 where all atoms share a mode's energy equally.", "known_error": "They weren't checked against measurements. In four cells of various glasses, VASP's wavenumbers agreed within about 5 cm⁻¹ (root mean square). So small a cell describes the lowest band poorly, and overstates a localised mode's participation ratio.", "columns": ["per cent of the modes", "their mean diffusivity in mm²/s", "per cent of the conductivity at 300 K", "their mean participation ratio at Γ", "per cent of the infrared intensity at Γ, by the Born charges of every cell"], "by_wavenumber_per_cm": {"0 to 100": [10.0, 0.565, 27.5, 0.2, 1.2], "100 to 200": [17.4, 0.36, 29.4, 0.36, 7.0], "200 to 300": [14.0, 0.261, 15.9, 0.37, 7.8], "300 to 400": [11.1, 0.236, 10.2, 0.34, 5.9], "400 to 500": [10.7, 0.256, 9.2, 0.36, 10.4], "500 to 600": [7.3, 0.19, 4.1, 0.29, 4.5], "600 to 700": [3.7, 0.056, 0.5, 0.16, 2.0], "700 to 800": [4.3, 0.072, 0.6, 0.14, 4.2], "800 to 900": [3.9, 0.063, 0.3, 0.1, 8.7], "900 to 1000": [8.2, 0.14, 1.2, 0.17, 21.8], "1000 to 1100": [5.9, 0.203, 1.0, 0.14, 14.8], "1100 to 1200": [1.7, 0.103, 0.1, 0.06, 4.4], "1200 to 1300": [0.7, 0.074, 0.0, 0.03, 2.5], "1300 to 1400": [0.5, 0.047, 0.0, 0.02, 2.7], "1400 to 1500": [0.5, 0.043, 0.0, 0.02, 2.2]}}, "dielectric_response": {"method": "Perturbation theory in r²SCAN+rVV10 by our DFT code, on a shifted 2×2×2 mesh, with the ions' part from the harmonic modes at Γ. One soft mode can dominate that part in a cell, so these are medians over every cell.", "known_error": "These weren't themselves checked against measurements. In 356 oxide cells both constants were a median 2% above those of a method in VASP, whose static constant erred by about 25% against measured oxides. That one was 1.6 to 1.8 times too high for five of nine films with much La or Zr, and only 0.4 to 0.6 of the four highest measured constants, those of Nb₂O₅, SrTa₂O₆, LaLuO₃ and a bismuth borate.", "electronic_dielectric_constant": 3.11, "static_dielectric_constant": 13.3, "mean_born_charges_e": {"B": 2.17, "La": 4.01, "O": -1.96, "Si": 3.23}}, "run_times": ["r²SCAN+rVV10 relaxation, perturbation theory with a field and Allen–Feldman sums in our DFT code, 6 runs (99 atoms): 503 to 645 s each on 16 vCPUs (AMD EPYC)."]}